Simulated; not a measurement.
{"formula": "EuZnSbF", "space_group": "P4/nmm", "property": "effective masses", "method": {"name": "r²SCAN without spin–orbit coupling or phonons, as the bare bands' conductivity masses, averaged over each edge's carriers at 300 K", "program": "The DFT code and BoltzTraP2 26.3.1", "known_error": "Our tests don't cover masses that fail their checks, or that are from a gap under 0.1 eV."}, "notes": ["Values are capped at 50 mₑ. A heavier mass is only rough, and the interpolation's noise can make it far too light.", "r²SCAN puts europium's filled 4f states too high, so the holes here may be theirs where a real crystal's aren't.", "The remaining notes are on the crystal's structure and ground state.", "r²SCAN can make the volume of a compound of divalent Eu 5% too small.", "r²SCAN puts europium's filled 4f states too high, so the real gap may be much wider than r²SCAN's.", "r²SCAN can choose the wrong magnetic order, or give one to a crystal that really has none."], "caution": "Some of these results are doubtful; see the notes after them.", "values": {"electron_mass_mₑ": null, "hole_mass_mₑ": null}, "structure": {"origin_choice": 2, "cell": {"a": 4.271, "c": 9.325}, "sites": [["Eu", "2c", 0.25, 0.25, 0.3564], ["Zn", "2a", 0.75, 0.25, 0], ["Sb", "2c", 0.25, 0.25, 0.8188], ["F", "2b", 0.75, 0.25, 0.5]], "relaxed_in": "r²SCAN", "starting_structure": "a calculated one from the Open Quantum Materials Database"}, "ground_state": {"method": "r²SCAN", "program": "dft", "energy_above_hull_meV_per_atom": 0, "magnetic_order": "antiferromagnetic", "kind_of_order_is_decided_in_this_method": false}, "notes_on_the_results": {"notes": ["Carrier masses, by BoltzTraP2 on the DFT code's bands in r²SCAN without spin–orbit coupling, whose gap is 0.09 eV. They are averaged over the carriers in all of a band edge's valleys at 300 K, with one relaxation time, and over magnetic domains. The figures in these notes are only a guide, and aren't given as values.", "Electrons: 0.41 mₑ in the ab plane and 22.0 along c, with a harmonic mean of 0.61. Their density-of-states mass, with all bands and valleys, is 1.30 mₑ. At the edge's own wavevector, the next band of its spin lies 0.94 eV higher. Among the states within 0.1 eV of the edge, that vertical distance falls to about 0.91 eV.", "Holes: 45.8 mₑ in the ab plane and 89 along c, with a harmonic mean of 55. Their density-of-states mass, with all bands and valleys, is 41.1 mₑ. At the edge's own wavevector, the next band of its spin lies 0.04 eV lower. Among the states within 0.1 eV of the edge, that vertical distance falls to zero.", "The magnetic cell is twice as large as the crystal's primitive cell. That folds the bands, so the next band can be the same one, brought from another wavevector.", "The interpolation failed our checks on a uniform k-mesh of 150 points, so these masses are from one of 400, with any finer points near the band edges.", "With a gap under 0.1 eV the masses are unsure, since a slight error in the levels could close it, or change a light mass greatly.", "The remaining notes are on the crystal's structure and ground state.", "Going by its formulas, the lowest mixture of competing phases holds more trivalent Eu than the crystal does. r²SCAN binds that ion too weakly, and so puts the crystal too low against that mixture.", "The magnetic order is undecided, since the lowest states are too close to rank with confidence."]}, "run_times": {"this_property": ["r²SCAN single point with band energies, 12 runs (16 atoms, 256 k-points, spin-polarised): from 26 s (bands at 36 k-points) to 2.0 min (bands at 721 k-points) on 16 vCPUs (AMD EPYC), summing to 13 min.", "BoltzTraP2, band interpolation and Boltzmann transport (16 atoms, 30 bands, 616 irreducible k-points): 22 s on 4 vCPUs (Intel Xeon).", "BoltzTraP2, band interpolation and Boltzmann transport (16 atoms, 30 bands, 1,955 irreducible k-points): 2.6 min on 32 vCPUs (AMD EPYC).", "Together these used 4.9 vCPU-hours."]}}